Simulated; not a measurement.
{"formula": "V2O5", "space_group": "P2_1/m", "property": "point defect", "of": {"defect": "Ti on V's site", "site": ["V", "2e", 0.1953, 0.25, 0.4002]}, "method": {"name": "HSE06 supercell at one k-point, with the atoms held where r²SCAN+rVV10 left them after a search in PBEsol, and corrected for its size", "program": "VASP 6.6.1, with our DFT code for the band gap and the permittivities, and pydefect 0.10.1 for the correction", "known_error": "Only two deep acceptors' levels were checked, which were 0.06 and 0.13 eV deeper than measured."}, "notes": ["Charges from +3 to −1 were calculated, in a supercell of 84 atoms whose images lie 10.0 Å apart. There, at one mean-value k-point, away from Γ, VASP relaxed 16 defect structures with PBEsol, and then, with r²SCAN+rVV10, the best at each charge that the defect held. A relaxation stops, often at its first step in the second functional, once it is predicted to gain under 4 meV more in the first or 8 meV in the second, and that gain is counted. One that runs out of steps may have up to 50 meV left. The size correction (after Kumagai and Oba) uses a static permittivity of 6 to 48 by axis. Of two sites it is on the one that is lowest at a charge of −1, by 0.67 eV in PBEsol. Its other charges were started only there, and on another site its levels may differ.", "Where Ti has a partly filled d or f shell, its levels are less sure, since its structures and spins are r²SCAN's, and a hybrid too can misplace such a shell.", "Only the nearest neighbours are listed, so longer bonds may be left out.", "In such a compound of V, HSE06's gap may be too wide as well as too narrow, and the levels' depths err with it.", "The remaining notes are on the crystal's structure and ground state.", "The measured crystal that matches it was made under high pressure, and may be only metastable at normal pressure.", "A real form can lie above another if it is made at high pressure or temperature. DFT can also misrank two forms, as r²SCAN puts rutile above anatase, and hcp Co above bcc.", "The gap in r²SCAN+rVV10 is typically 20 to 30% too narrow, by our tests."], "caution": "Some of these results are doubtful; see the notes after them.", "structure": {"cell": {"a": 6.261, "b": 3.537, "c": 7.043, "beta": 90.46}, "sites": [["V", "2e", 0.1953, 0.25, 0.4002], ["V", "2e", 0.742, 0.25, 0.2181], ["O", "2e", 0.0369, 0.25, 0.1983], ["O", "2e", 0.261, 0.25, 0.6958], ["O", "2e", 0.4397, 0.25, 0.3242], ["O", "2e", 0.6765, 0.25, 0.0038], ["O", "2e", 0.8542, 0.25, 0.5325]], "relaxed_in": "r²SCAN+rVV10", "starting_structure": "a measured one from the Crystallography Open Database"}, "values": {"host_band_gap_eV": 2.89, "stable_charges": null, "transition_levels": [{"charges": "+2/-1", "above_valence_band_eV": null, "below_conduction_band_eV": null}]}, "ground_state": {"method": "r²SCAN+rVV10", "program": "our DFT code", "energy_above_hull_meV_per_atom": 16, "magnetic_order": "none"}, "notes_on_the_results": {"notes": ["VASP then ran HSE06 on five of the defect's structures and on the perfect cell, with the atoms held. Those are the states that were stable in r²SCAN or might become so, and the hybrid hasn't tested any other charge. The valence-band top is the perfect cell's highest level, moved by r²SCAN's step from its k-point to the true top, and the gap of 2.9 eV is HSE06's by our DFT code.", "The study in r²SCAN has these doubts. The closed shell at a charge of +1 came out unstable beside a stable open one, from whose structure it wasn't started. So a lower form or spin of it may have been missed, and its energy and levels aren't settled. The hybrid ran only on its structures, so a level beside a charge of +1 isn't settled here either.", "As the Fermi level rises through the gap, the defect's charge seems to go from +2 to −1. (+2/−1) isn't settled, and came out 1.19 eV above the valence-band top and 1.70 eV below the conduction-band bottom. It takes more than one electron at once (negative U), and there the charge +1 lies 0.72 eV higher and 0 lies 0.47 eV higher.", "Counting from the valence-band top, the study from r²SCAN+rVV10's energies, in the same gap, has (+2/−1) at 1.03 eV. Not all of that study's levels are settled.", "At a charge of −1, it has 4 O at 1.74 to 1.91 Å, where V had 4 O at 1.62 to 1.86 Å. At a charge of +2, with one unpaired electron and 86% of the atoms' spin on two O, it has 6 O at 1.84 to 2.00 Å, where V had 4 O at 1.62 to 1.86 Å, and lies 0.5 Å off the site, and one O atom has moved 1.5 Å off its site.", "At a charge of 0, HSE06 leaves a force of 1.7 eV/Å, net of any in the perfect cell, on an atom of a localised state that misses being stable by 0.47 eV, so that state might gain up to some tenths of an eV by relaxing.", "The remaining notes are on the crystal's structure and ground state.", "The crystal lies 16 meV per atom above another structure of this formula, one from our own calculations in space group P4/n."]}, "run_times": {"this_property": ["Our DFT code, r²SCAN single point, 2 runs (14 atoms): 8 s (60 k-points) and 17 s (252 k-points) on 4 vCPUs.", "Our DFT code, r²SCAN single point with band energies (14 atoms, 60 k-points, bands at 137 k-points): 7 s on 16 vCPUs (AMD EPYC).", "Our DFT code, r²SCAN single point with band energies, 4 runs (14 atoms): from 6 s (60 k-points, bands at 10 k-points) to 11 s (108 k-points, bands at 4 k-points) on 4 vCPUs, summing to 37 s.", "Our DFT code, HSE06 single point with band energies (14 atoms, 72 k-points, bands at 6 k-points): 93 s on 16 vCPUs (AMD EPYC).", "Our DFT code, r²SCAN DFPT Γ-point phonons, permittivity and Born charges with their ground state (14 atoms, 96 k-points, further k-points of its own for the field's response): 23 s on 16 vCPUs (AMD EPYC).", "pydefect, finite-size charge corrections, 29 runs: 2 to 5 s each on 4 vCPUs, summing to 81 s.", "Its runs, timed or not, include those on the perfect crystal, and the semilocal search for the defect's structures."]}}